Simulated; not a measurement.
{"formula": "Ba3AgUS6", "space_group": "R-3c", "property": "surface energy and band edges", "of": {"face": "(1 1 -2 0)", "termination": "2 Ba, with 2 S at 0.19 Å beneath it as cut"}, "method": {"name": "r²SCAN+rVV10 on a slab", "program": "dft", "known_error": "Magnets with a gap are untested, and on ten faces of other crystals ionisation energies were on average 0.8 eV too low in r²SCAN and 0.4 eV off in HSE06, and up to 1.7 and 1.1 too low."}, "notes": ["The slab was started in the crystal's magnetic order, and no other was tried at the face.", "Its f electrons can settle in other orbitals than the crystal's, which isn't checked directly. In our tests that moved a metal's surface energy by about 0.1 J/m², and made an oxide's far too high.", "The band edges are the crystal's own, and leave out the face's states in the gap.", "The moments are sizes, for each element's outermost atoms, however deep those lie. Each is within a sphere whose radius is about 0.4 of its atom's shortest bond, so a change in that bond at the face changes the value by that alone.", "The cut breaks 16.3 Ba–S (3.15 to 3.40 Å) bonds per nm², for the two new faces together.", "The slab's atoms weren't shaken in DFT, so any distortion that orders the orbitals at the face may have been missed. In our tests with a U on six faces whose ions have a choice of orbitals, shaking lowered two surface energies, by 12 and 23%.", "The slab is bare and stoichiometric. A learned potential (PET-OMat) chose its cut and starting positions, from which r²SCAN+rVV10 relaxed it, with its middle held. A reconstruction may have been missed.", "The remaining notes are on the crystal's structure and ground state.", "A partly filled 5f shell has several states in r²SCAN, and a calculation can end in one that is up to 0.1 eV per atom above the lowest, with another gap and another ranking of the magnetic orders.", "The ground state's moments on uranium are the spins alone, without the orbital moments that spin–orbit coupling brings. The real moments on uranium, and their order, may be quite different, or they may vanish.", "r²SCAN puts the filled 5f levels of uranium too high and the empty ones too low, so the real gap may be much wider than r²SCAN's.", "With spin–orbit coupling a gap in r²SCAN+rVV10 is usually too narrow, so it needn't be nearer the real one than the gap without.", "r²SCAN+rVV10 can choose the wrong magnetic order, or give one to a crystal that really has none."], "caution": "The crystal's structure or ground state is in some doubt; see the notes after the results.", "structure": {"cell": {"a": 12.209, "c": 13.889}, "sites": [["Ag", "6a", 0, 0, 0.25], ["Ba", "18e", 0.374, 0, 0.25], ["U", "6b", 0, 0, 0], ["S", "36f", 0.0263, 0.1848, 0.3895]], "relaxed_in": "r²SCAN+rVV10", "starting_structure": "a calculated one from the Materials Project", "slab": {"atoms": 88, "thickness_A": 24.4, "surface_cell": {"a": 8.43, "b": 11.64, "gamma": 94.0}}}, "values": {"surface_energy_J_per_m2": 0.66, "ionisation_energy_eV": 3.73, "electron_affinity_eV": 2.31, "gap_at_face_eV": 1.3, "empty_surface_states_below_conduction_bottom_eV": 0.12, "tensile_surface_stress_averaged_over_directions_N_per_m": 0.3, "outer_atoms_move_out_from_slab_middle_A": {"Ba": -0.29}, "moment_within_spheres_of_topmost_atoms_μB": {"U": 1.17}, "their_moment_within_spheres_in_the_crystal_μB": {"U": 1.16}}, "ground_state": {"method": "r²SCAN+rVV10", "program": "dft", "energy_above_hull_meV_per_atom": 0, "magnetic_order": "antiferromagnetic"}, "notes_on_the_results": {"notes": ["A calculation of the band edges in HSE06 failed.", "The values leave out spin–orbit coupling, which takes the crystal's gap from 1.42 to 1.23 eV, and can move both band edges.", "The remaining notes are on the crystal's structure and ground state.", "The ground state's band edges weren't searched for again with spin–orbit coupling, so its gap with that may be too wide."]}, "run_times": {"this_property": ["The learned potential PET-OMat, first guess at the structure, which DFT may not use (44 atoms): 14 s on 4 vCPUs (AMD EPYC).", "The learned potential PET-OMat, screening and relaxations of candidate slabs, 4 runs: from 1.7 min (at most 96 atoms, 1 face) to 13 min (at most 200 atoms, 7 faces) on 16 vCPUs (AMD EPYC), summing to 26 min.", "r²SCAN+rVV10 relaxation in a fixed cell, 6 runs (4 k-points, spin-polarised, cell with vacuum): from 87 s (44 atoms, 6 steps) to 18 min (132 atoms, 13 steps) on 16 vCPUs (AMD EPYC), summing to 32 min.", "r²SCAN+rVV10 single point, 11 runs (spin-polarised): from 23 s (44 atoms, 12 k-points) to 8.7 min (132 atoms, 9 k-points, cell with vacuum) on 16 vCPUs, summing to 26 min.", "r²SCAN+rVV10 single point with band energies, 4 runs (spin-polarised): from 24 s (44 atoms, 8 k-points, bands at 1 k-point) to 18 min (132 atoms, 9 k-points, bands at 14 k-points, cell with vacuum) on 16 vCPUs (AMD EPYC), summing to 31 min.", "HSE06 single point with band energies, 2 runs (44 atoms, 4 k-points, bands at 2 k-points, spin-polarised): 12 to 15 min each on 32 vCPUs (AMD EPYC).", "PBEsol+U single point, 2 runs (44 atoms, 4 k-points, spin-polarised): 82 s to 2.0 min each on 4 vCPUs (AMD EPYC).", "PBEsol+U search for the lowest filling of the orbitals (44 atoms, 4 k-points, spin-polarised, light settings): 1.8 min on 4 vCPUs (AMD EPYC).", "HSE06 single point, unfinished (44 atoms, 4 k-points, spin-polarised, cell with vacuum): 10 h on 16 vCPUs (AMD EPYC).", "HSE06 single point (44 atoms, 2 k-points, spin-polarised, cell with vacuum): 30 min on 16 vCPUs (AMD EPYC).", "Together these used 213 vCPU-hours.", "These runs were for 3 cuts of its faces together."]}}